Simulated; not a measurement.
{"subject": "Diffusion of one P adatom on Al(111)", "series": ["Adatoms on Al(111), in which the adatom changes", "P adatoms on metals' close-packed faces, in which the substrate's metal changes"], "substrate": "The cell has Al₆₄ and one adatom, in 11.28 × 11.28 Å at 60°, and is 22.4 Å high. It was cut from the fcc crystal (a = 3.990 Å in r²SCAN+rVV10), with close-packed rows along x, and its lowest 32 atoms are held. The clean slab was relaxed in each semilocal method, also from one random shake, which found nothing lower by over 0.02 eV. No other reconstruction was tried, whatever the real face does.", "method": {"r²SCAN+rVV10": "Plane-wave PAW in the DFT code, with a cutoff of 450 eV (the middle of a smooth one), 3 × 3 k-points centred on Γ, Gaussian smearing of 0.15 eV extrapolated to zero, and a dipole correction. Sites and saddles were run without spin, unless a test of each found a lower magnetic state. Each site and saddle is converged to 0.03 eV/Å on DFT's own forces, and each saddle's DFT curvature along its path is negative or nearly zero, unless a doubt says otherwise. Forces had an SCF tolerance of 1e-6 eV an atom, which is looser than the default. Each energy had the default, and the program's search for lower electronic states.", "PBEsol": "Converged in the same way at its own lattice constant (+0.6%), with a cutoff of 420 eV. Its points began at r²SCAN+rVV10's, and it had no search of its own for other sites or paths.", "RPBE": "Converged in the same way at its own lattice constant (+1.9%), with a cutoff of 420 eV. Its points began at r²SCAN+rVV10's, and it had no search of its own for other sites or paths.", "search": "The learned potential PET-MAD-S v1.6.0, corrected to this case's 11 r²SCAN+rVV10 points, proposed the structures. From 6 unlike places it found 2 sites and traced 2 paths between sites. Exchange with the surface's atoms isn't covered. Every energy here is DFT's, but which sites a saddle joins, and the stability of each point in other directions, rest on that corrected potential.", "left_out": "The energies have no zero-point or thermal part, and no spin–orbit coupling. The cell is neutral, and the surface has no defects but those named."}, "known_errors": ["Against 87 measured barriers on flat faces, mostly of metals, r²SCAN+rVV10's median error is 26% (0.08 eV), more often too high than too low, which misses our mark of 20%. Between cases that share an adatom or a substrate and differ by over 0.1 eV, it has the right order in 169 of 186 pairs, with a mean error of 47% of the mean difference. The measurements have errors too, and those of different laboratories sometimes differ severalfold. On the 67 that all three have, the median errors are 25% in r²SCAN+rVV10, 26% in PBEsol and 19% in RPBE.", "Against 26 measured adsorption energies of metal atoms, nearly all on metals, r²SCAN+rVV10's median error is 26% (0.53 eV; always guessing the measured median gives 15%), and it binds too strongly in 21. That misses our mark of 10%.", "A harder search from other starts, begun on another potential, was made for 24 random cases of this sort. It changed none of 31 barriers by over 0.03 eV, and 2 more had a value in only one of the searches. Rearranged structures are only met by chance, and it met one over 0.1 eV below the usual search's lowest in 1 of those cases. In one its lowest site was 1.6 eV (20%) higher.", "In 15 random cases on flat metals, two more layers with a finer k-mesh and more vacuum changed barriers by a mean of 0.01 eV (2% of their mean size) and at most 0.03 eV, and adsorption energies by a mean of 0.04 eV (1% or less of their mean size) and at most 0.14 eV. In 1 case the larger cell gave no barrier. In one more the two cells' lowest sites were unlike structures, 2.8 eV apart.", "In 11 random cases on flat metals, a wider cell changed barriers by a mean of 0.01 eV (3% of their mean size) and at most 0.07 eV, and adsorption energies by a mean of 0.04 eV (1% of their mean size) and at most 0.11 eV. In one more the two cells' lowest sites were unlike structures, 1.1 eV apart."], "meanings": "An adsorption energy is from the clean slab and the free atom, and is negative where the atom binds. A barrier for hopping is the highest saddle on the lowest route that was found from the adatom's lowest site to a copy of it, less that site's energy. A structure counts as rearranged, and not as a site, if an atom of the slab has left its place, or if the adatom lies over 2 Å below where it would touch the slab from above (by covalent radii).", "energies_eV": {"barrier for hopping, in the easiest direction": {"r²SCAN+rVV10": 0.379, "PBEsol": 0.336, "RPBE": 0.374}, "adsorption energy": {"r²SCAN+rVV10": -4.428, "PBEsol": -4.735, "RPBE": -4.088}}, "agreement_between_methods": ["The barrier for hopping spans 0.043 eV among these 3 methods, or 12% of their mean size.", "The adsorption energy spans 0.647 eV among these 3 methods, or 15% of their mean size.", "They agree on the sign of each energy that more than one of them gives."], "rates_per_second": {"about": "At 25, 100, 250 and 400 °C, for crossing one copy of that saddle from the site that its barrier counts from, by transition-state theory with no tunnelling or recrossing. Every method takes r²SCAN+rVV10's prefactors, which treat the adatom alone, on a held slab, as a quantum harmonic oscillator. The prefactors haven't been checked against measurements, and an error of 0.1 eV in a barrier changes a rate 49-fold at 25 °C and 5.6-fold at 400 °C.", "hopping, in the easiest direction": {"prefactor": "6.2e12, 6.1e12, 6.1e12, 6.0e12 (from vibrations of 6.9, 6.9 and 9.4 THz at the site, and 8.4 and 9.0 THz across the saddle)", "r²SCAN+rVV10": "2.4e6, 4.7e7, 1.4e9, 8.8e9", "PBEsol": "1.3e7, 1.8e8, 3.5e9, 1.8e10", "RPBE": "3.0e6, 5.4e7, 1.5e9, 9.6e9", "fastest_over_slowest": "5.3, 3.8, 2.6, 2.1"}}, "routes_in_r²SCAN+rVV10": {"barrier for hopping, in the easiest direction": "Routes of this height span the whole plane. On the corrected potential one of them has 2 moves, of 1.6 and 1.6 Å, and advances by (-1.4, 2.4) Å."}, "sites_and_saddles_in_r²SCAN+rVV10": {"lowest site": {"place": "an fcc hollow (above no atom of the second layer)", "nearest_neighbours_A": "3 Al at 2.34", "height_over_the_clean_slab's_outermost_atom_A": 1.64, "most_displaced_atom_of_the_slab": "Al, by 0.13 Å", "adatom's_Hirshfeld_moment_muB": 0.0, "change_in_the_work_function_eV": 0.25, "atoms_around_the_adatom_A": "P 0.00 0.00 0.00; Al 1.50 -0.87 -1.58; Al -1.50 -0.87 -1.58; Al 0.00 1.74 -1.58; Al 2.86 1.65 -1.71; Al -2.86 1.65 -1.71; Al 0.00 -3.31 -1.71"}, "saddle of the hop": {"energy_over_the_lowest_site_eV": 0.379, "place": "a bridge", "nearest_neighbours_A": "2 Al at 2.31, 1 Al at 2.64", "height_over_the_clean_slab's_outermost_atom_A": 1.53, "most_displaced_atom_of_the_slab": "Al, by 0.26 Å", "adatom's_Hirshfeld_moment_muB": 0.0, "change_in_the_work_function_eV": 0.19, "adatom's_rough_share_of_the_motion_along_the_path": 0.78, "atoms_around_the_adatom_A": "P 0.00 0.00 0.00; Al 1.65 0.11 -1.61; Al -1.65 0.11 -1.61; Al 0.00 -2.23 -1.42; Al 0.00 2.48 -1.45; Al 0.00 -0.74 -3.86; Al -2.87 -2.39 -1.58; Al 2.87 -2.39 -1.58; Al 2.86 2.58 -1.56; Al -2.86 2.58 -1.56"}, "other site 1": {"energy_over_the_lowest_site_eV": 0.186, "place": "an hcp hollow (above an atom of the second layer)", "nearest_neighbours_A": "3 Al at 2.35", "height_over_the_clean_slab's_outermost_atom_A": 1.56, "most_displaced_atom_of_the_slab": "Al, by 0.13 Å", "adatom's_Hirshfeld_moment_muB": 0.0, "change_in_the_work_function_eV": 0.2, "atoms_around_the_adatom_A": "P 0.00 0.00 0.00; Al 0.00 -1.76 -1.56; Al 1.52 0.88 -1.56; Al -1.52 0.88 -1.56; Al 2.89 -1.67 -1.63; Al 0.00 3.34 -1.63; Al -2.89 -1.67 -1.63; Al 0.00 0.00 -3.90"}}, "clean_surface": {"work_function_eV": {"r²SCAN+rVV10": 4.14, "PBEsol": 4.09, "RPBE": 3.94}}, "free_atom": {"moment_muB": {"r²SCAN+rVV10": 3.0, "PBEsol": 3.0, "RPBE": 3.0}}, "run_times": ["r²SCAN+rVV10 relaxation of a bulk metal in the DFT code (1 atoms): 7 s on 8 vCPUs (AMD EPYC).", "r²SCAN+rVV10 relaxation of a clean slab (64 atoms): 74 s on 16 vCPUs (AMD EPYC).", "search for sites and paths on the learned potential PET-MAD-S v1.6.0 (65 atoms): 91 s on 8 vCPUs (AMD EPYC).", "r²SCAN+rVV10 single points that steer the search in the DFT code, 2 runs (65 atoms): 10 to 14 s each on one H100.", "search for sites and paths on the learned potential PET-MAD-S v1.6.0, corrected to the DFT points so far, 4 runs (65 atoms): 79 to 255 s each on 8 vCPUs (AMD EPYC, Intel Xeon).", "r²SCAN+rVV10 points that settle a minimum, and its search for lower states, in the DFT code, 2 runs (65 atoms): 30 to 31 s each on one H100.", "r²SCAN+rVV10 points that settle a saddle, and its search for lower states, in the DFT code (65 atoms): 38 s on one H100.", "r²SCAN+rVV10 single point of a clean slab, with the search for lower states, in the DFT code (64 atoms): 85 s on 16 vCPUs (AMD EPYC).", "r²SCAN+rVV10 states of a free atom in the DFT code (1 atoms): 36 s on 8 vCPUs (AMD EPYC).", "r²SCAN+rVV10 single points for the adatom's vibrations in the DFT code, 2 runs (65 atoms): 14 to 21 s each on one H100.", "PBEsol relaxation of a bulk metal in the DFT code (1 atoms): 5 s on 8 vCPUs (AMD EPYC).", "PBEsol relaxation of a clean slab, 2 runs (64 atoms): 7 to 40 s each on 16 vCPUs (AMD EPYC).", "PBEsol single point of a clean slab, with the search for lower states, in the DFT code (64 atoms): 60 s on 16 vCPUs (AMD EPYC).", "PBEsol states of a free atom in the DFT code (1 atoms): 12 s on 8 vCPUs (AMD EPYC).", "PBEsol points that settle a minimum, and its search for lower states, in the DFT code, 2 runs (65 atoms): 28 to 30 s each on one H100.", "PBEsol points that settle a saddle, and its search for lower states, in the DFT code (65 atoms): 31 s on one H100.", "RPBE relaxation of a bulk metal in the DFT code (1 atoms): 6 s on 8 vCPUs (AMD EPYC).", "RPBE relaxation of a clean slab, 2 runs (64 atoms): 7 to 44 s each on 16 vCPUs (AMD EPYC).", "RPBE single point of a clean slab, with the search for lower states, in the DFT code (64 atoms): 57 s on 16 vCPUs (AMD EPYC).", "RPBE states of a free atom in the DFT code (1 atoms): 13 s on 8 vCPUs (AMD EPYC).", "RPBE points that settle a minimum, and its search for lower states, in the DFT code, 2 runs (65 atoms): 22 to 24 s each on one H100.", "RPBE points that settle a saddle, and its search for lower states, in the DFT code (65 atoms): 31 s on one H100."]}